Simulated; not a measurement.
{"formula": "NaScVCl6", "space_group": "P-31c", "property": "band gap", "method": {"name": "HSE06, without phonons or spin–orbit coupling", "program": "dft", "known_error": "In our tests on 44 magnetic insulators of 3d metals, HSE06 missed the measured gap, mostly an edge of absorption, by 0.7 eV on average, and was usually too wide."}, "notes": ["The least direct gap is taken within one spin.", "HSE06's band edges were sought on its k-mesh, at points where the ground state's bands lie at or near their edges, and where its own levels pointed to a narrower gap. So a place that symmetry doesn't fix is usually taken from those bands, and is only rough.", "Excitations within a partly filled d shell can absorb light far below this gap.", "Coordinates of k are in the reciprocal axes of the conventional cell.", "The remaining notes are on the crystal's structure and ground state.", "r²SCAN+U can choose the wrong magnetic order, or give one to a crystal that really has none."], "caution": "The crystal's structure or ground state is in some doubt; see the notes after the results.", "values": {"band_gap_eV": 3.28, "gap_type": "between opposite spins", "valence_top_at": "L", "conduction_bottom_at": "M", "least_direct_gap_eV": 3.4, "least_direct_gap_at": "near k = (0.54, −0.09, 0.49)", "sizes_of_the_largest_moments_within_atomic_spheres_μB": {"V": 2.5}}, "structure": {"cell": {"a": 6.389, "c": 12.326}, "sites": [["Na", "2b", 0, 0, 0], ["Sc", "2c", "1/3", "2/3", 0.25], ["V", "2d", "2/3", "1/3", 0.25], ["Cl", "12i", -0.0006, 0.3564, 0.6352]], "relaxed_in": "r²SCAN+U (U = 1 eV on V)", "starting_structure": "a calculated one from the Alexandria database"}, "ground_state": {"method": "r²SCAN+U", "program": "dft", "energy_above_hull_meV_per_atom": 0, "band_gap_eV": 2.23, "magnetic_order": "ferromagnetic", "kind_of_order_is_decided_in_this_method": false}, "notes_on_the_results": {"notes": ["The valence top is in the majority spin, and the conduction bottom in the other.", "At their nearest, the two edges' k-points lie 0.25 Å⁻¹ apart.", "The remaining notes are on the crystal's structure and ground state.", "The magnetic order is undecided, since the lowest states are too close to rank with confidence."]}, "run_times": {"this_property": ["HSE06 single point with band energies (18 atoms, 32 k-points, bands at 3 k-points, spin-polarised): 84 s on 16 vCPUs (Intel Xeon)."]}}